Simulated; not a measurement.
{"formula": "SrPdSn3", "space_group": "I4mm", "property": "electron–phonon coupling and superconductivity", "method": {"name": "Harmonic phonons and their coupling to the electrons by linear response in r²SCAN, without spin–orbit coupling, and then the isotropic Eliashberg equations, with an assumed μ* of 0.13, the conventional value (arXiv:cond-mat/9604124), which we take at the phonons' root mean square energy", "program": "dft", "known_error": "In our tests on 39 superconductors it gave 0.3 to 5.5 times the measured transition temperature, and typically 1.3 times, on 20 its λ was typically 1.5 times the value inferred from experiment, and a few metals that hardly superconduct, or don't, got transitions of up to 12 K."}, "notes": ["The mesh of phonons stands for a supercell 11 Å wide. The electrons' smearing of 0.4 eV, with which the phonons were calculated, can hide a weak charge-density wave. For the sums over the Fermi surface, the phonons and their coupling were interpolated onto a much denser mesh.", "Our own script gets the gap at 0 K, which is Δ and not 2Δ, from the isotropic transition by Mitrović's fit, the coherence length from that gap, and the penetration depth from λ and the plasma energy, as means over directions for a crystal without defects."], "caution": "Some of these results are doubtful; see the notes after them.", "structure": {"cell": {"a": 4.831, "c": 11.286}, "sites": [["Sr", "2a", 0, 0, 0], ["Pd", "2a", 0, 0, 0.3535], ["Sn", "2a", 0, 0, 0.585], ["Sn", "4b", 0, 0.5, 0.2498]], "relaxed_in": "r²SCAN", "starting_structure": "a measured one from the Crystallography Open Database"}, "values": {"electron_phonon_coupling_lambda": 0.44, "lambda_by_the_element_that_moves": {"Sr": 0.09, "Pd": 0.07, "Sn": 0.28}, "three_lowest_branches_share_of_lambda_percent": 36, "most_strongly_coupled_share_of_the_zone_that_gives_half_of_lambda_percent": 38, "superconducting_temperature_K": 0.34, "superconducting_temperature_at_other_mu_star_K": {"0.10": 0.68, "0.16": 0.14}, "superconducting_temperature_anisotropic_K": 0.36, "superconducting_temperature_by_mcmillans_formula_K": 0.4, "superconducting_temperature_by_allen_and_dynes_formula_K": 0.41, "superconducting_gap_meV": 0.052, "london_penetration_depth_nm": 51, "coherence_length_nm": 2200, "sommerfeld_coefficient_with_phonon_enhancement_mJ_per_K2_per_mol_of_formula_units": 5.9, "states_of_both_spins_at_fermi_level_per_eV_per_atom": 0.34, "plasma_energy_eV": 4.6, "root_mean_square_fermi_speed_1e6_m_per_s": 0.79, "coupling_weighted_logarithmic_mean_phonon_energy_meV": 9.3, "coupling_weighted_root_mean_square_phonon_energy_meV": 12, "lambda_times_mean_square_phonon_energy_meV2": 61, "phonon_energy_below_which_half_of_lambda_lies_meV": 9.5, "highest_phonon_energy_meV": 24}, "ground_state": {"method": "r²SCAN", "program": "dft", "energy_above_hull_meV_per_atom": 0, "magnetic_order": "none"}, "notes_on_the_results": {"notes": ["The anisotropic transition temperature is from equations that let the gap vary over the Fermi surface, and follow the density of states away from the Fermi level. At a quarter of that temperature, the middle 90% of the states at the Fermi level have gaps of 0.044 to 0.061 meV, a spread of 31% of their mean. With a transition under 1 K, that spread is unsure, and isn't among the values.", "With an eighth of the points on the mesh for the Fermi surface, λ comes out 7% lower, and the transition 0.1 K lower. That is usually mostly the coarser mesh's own error, and no error bar. The full mesh's density of states is within 3% of the converged one. The phonons' own mesh wasn't refined. The phonons were calculated directly at none of the wavevectors that would double the primitive cell, so an instability there could be missed."]}, "run_times": {"this_property": ["r²SCAN single point, 2 runs (5 atoms): 8 s (75 k-points) and 19 s (600 k-points) on 4 vCPUs (AMD EPYC).", "r²SCAN relaxation (5 atoms, 288 k-points, 2 steps): 17 s on 4 vCPUs (AMD EPYC).", "r²SCAN DFPT electron–phonon coupling with its ground state, Boltzmann resistivity and Eliashberg equations (5 atoms, 243 k-points, 9-point q-mesh, 4,608-point fine k- and q-mesh): 40 min on 16 vCPUs (AMD EPYC).", "Together these used 11 vCPU-hours."]}}